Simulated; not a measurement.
{"formula": "MnPd3Au6", "space_group": "P-1", "property": "magnetic ground state among collinear orders", "method": {"name": "r²SCAN", "program": "dft", "known_error": "On metals of V to Ni other than oxides and halides in our tests, it told rightly whether a magnet has a net moment or is an antiferromagnet in 82 of 96, made strong magnets' net moments 14% too large on average, and gave moments to 13 of 22 that have no magnetic order. Its competing phases and elements may have used any of our builds. Put on one zero, their energies agreed within 0.13 meV per atom in nine of ten, but about one magnetic run in fifty ended in another state."}, "notes": ["The moments are spins alone, and a site's is that within a sphere whose radius is about 0.4 of its atom's shortest bond.", "A label such as Pd1 counts that element's sites, in the structure's order.", "The values with spin–orbit coupling rest on a further run, with no atom moved and the spins started along c. All the others leave it out.", "Plain r²SCAN's moments in the antiferromagnetic metals that we tested were about right where the measured ones are large, but 1 to 2 μB too high where those are about 2 μB or less. Plain r²SCAN also gives moments, small or large, to many metals that have no magnetic order."], "caution": "Some of these results are doubtful; see the notes after them.", "values": {"magnetic_order": "antiferromagnetic", "kind_of_order_is_decided_in_this_method": true, "net_moment_μB_per_formula_unit": 0.0, "site_moments_μB": {"Mn": [4.31, -4.31], "Pd1": [0.09, -0.09], "Pd2": [0.09, -0.09]}, "with_spin_orbit": {"sizes_of_spin_moments_μB": {"Mn": 4.3}}, "without_it_on_the_same_k_points": {"sizes_of_spin_moments_μB": {"Mn": 4.31}}, "list_of_orders": [{"order": "the ground state's order (spins opposed in all of the Mn–Mn pairs at 3.08 Å, all at 6.34 Å and none at 7.53 Å)", "energy_meV_per_magnetic_atom": -5.0}, {"order": "spins opposed in all of the Mn–Mn pairs at 3.08 Å, all at 6.34 Å and all at 7.53 Å", "energy_meV_per_magnetic_atom": -0.5}, {"order": "spins opposed in none of the Mn–Mn pairs at 3.08 Å, none at 6.34 Å and all at 7.53 Å", "energy_meV_per_magnetic_atom": -0.2}, {"order": "parallel spins", "energy_meV_per_magnetic_atom": 0}]}, "structure": {"cell": {"a": 4.915, "b": 7.526, "c": 9.871, "alpha": 109.31, "beta": 98.38, "gamma": 101.03}, "sites": [["Mn", "2i", 0.2404, 0.3449, 0.3967], ["Pd", "2i", 0.2473, 0.1528, 0.5962], ["Pd", "2i", 0.2495, 0.5464, 0.2029], ["Pd", "2i", 0.248, 0.7485, 0.9993], ["Au", "2i", 0.25, 0.1523, 0.1015], ["Au", "2i", 0.249, 0.9465, 0.3007], ["Au", "2i", 0.2508, 0.9505, 0.7986], ["Au", "2i", 0.2502, 0.3541, 0.9008], ["Au", "2i", 0.2534, 0.5463, 0.6959], ["Au", "2i", 0.2558, 0.7447, 0.4981]], "relaxed_in": "r²SCAN", "starting_structure": "a calculated one from the Alexandria database"}, "ground_state": {"method": "r²SCAN", "program": "dft", "energy_above_hull_meV_per_atom": 33}, "notes_on_the_results": {"notes": ["By their coarse meshes of k-points, the list's energies can be several meV off.", "Spins are opposed in all of the Mn–Mn pairs at 3.03 Å and in none at 3.94 Å. The spins form alternating (111) layers, 2.9 Å apart.", "This is the lowest state found from 17 collinear starts. The list's distances and energies, per Mn, are from rougher runs with fewer k-points, on the structure relaxed from parallel spins. With the two compared states relaxed and with the full k-points, this state lies 4.3 meV per Mn below parallel spins. The list leaves out further states, from +0.3 up."]}}